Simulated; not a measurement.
{"formula": "CaPtRhO6", "space_group": "P-31c", "property": "magnetic ordering temperature, exchange couplings and magnons", "method": {"name": "r²SCAN linear response, with a classical Monte Carlo", "program": "The DFT code and UppASD 6.0.2"}, "notes": ["These values belong to the calculated collinear order, which may well not be the real one, and another order would have others.", "The spins are turned slightly, with all the electrons free to relax, and the energy is mapped on E = −Σ J e·e over pairs of unit vectors, so a positive J favours parallel spins.", "The Curie–Weiss temperature is much rougher than an ordering temperature, and can have the wrong sign where couplings compete.", "A coupling's neighbours are the number of such pairs that an atom of its first site has, on average.", "The values leave out spin–orbit coupling.", "The remaining notes are on the crystal's structure and ground state.", "Without a U, r²SCAN can turn an insulating oxide or halide with moments into a metal.", "The magnetic orders were compared without spin–orbit coupling, which is strong on Rh, and can change which is lowest.", "r²SCAN can give a metal moments that are too large, or that the real one lacks, and can choose the wrong order."], "caution": "Some of these results are doubtful; see the notes after them.", "values": {"curie_temperature_K": 229, "mean_field_temperature_K": 481, "curie_weiss_temperature_K": 195, "model_keeps_the_order": true, "magnon_bandwidth_meV": 549, "spin_wave_stiffness_meV_Å2": 161, "exchange_stiffness_pJ_per_m": 1.7, "mean_spins_with_what_they_induce_μB": {"Pt": 0.64, "Rh": 2.36}, "chief_couplings": [{"pair": "Pt–Rh", "distance_Å": 2.99, "neighbours": 3, "J_meV": 42.6}, {"pair": "Pt–Rh", "distance_Å": 4.94, "neighbours": 2, "J_meV": 1.8}, {"pair": "Pt–Rh", "distance_Å": 5.98, "neighbours": 3, "J_meV": 2.9}, {"pair": "Pt–Pt", "distance_Å": 5.18, "neighbours": 6, "J_meV": -1.3}, {"pair": "Rh–Rh", "distance_Å": 5.18, "neighbours": 6, "J_meV": -2.9}, {"pair": "Rh–Rh", "distance_Å": 5.78, "neighbours": 6, "J_meV": 1.0}]}, "structure": {"cell": {"a": 5.18, "c": 9.889}, "sites": [["Ca", "2b", 0, 0, 0], ["Pt", "2c", "1/3", "2/3", 0.25], ["Rh", "2d", "2/3", "1/3", 0.25], ["O", "12i", 0.004, 0.368, 0.6428]], "relaxed_in": "r²SCAN", "starting_structure": "a calculated one from the Alexandria database"}, "ground_state": {"method": "r²SCAN", "program": "dft", "energy_above_hull_meV_per_atom": 80, "magnetic_order": "ferromagnetic", "kind_of_order_is_decided_in_this_method": false}, "notes_on_the_results": {"notes": ["An oxide or a halide without a gap is often a false metal, whose couplings can be far from the real crystal's.", "In this calculation it is a metal. The moment on O (0.25 μB) counts as induced, and not as a spin. Induced moments are by Hirshfeld's partitioning.", "All of one atom's couplings add up to: Pt +131, Rh +117 meV. The model fades them out between 12 and 24 Å, and each sum is of the faded ones, though the chief couplings are given whole.", "In the model this order is stable against every small turn, so no spiral, canting or other order lies lower.", "Pairs with the small moments of Pt carry 90% of the couplings. Such moments change their size as they turn, which the model leaves out, so the temperatures are rough.", "The magnons are from linear spin-wave theory without anisotropy. Their stiffness is the geometric mean of three principal values that run from 57 to 270 meV Å². The higher magnons would be broadened by the electrons' spin flips.", "The response is on a k-mesh of 500 points, with a smearing of 0.1 eV.", "A metal's distant couplings converge slowly. In our test on 142 metals of up to 16 atoms, by the force theorem, a k-mesh 1.5 times as fine, with the couplings faded out by 36 Å, changed the mean-field temperature by a median 1%. It changed those stiffnesses and magnon speeds that we would give as values by a median 3%, and one in ten by over 14%, and it reversed the order's stability against small turns in 9 of the metals.", "The remaining notes are on the crystal's structure and ground state.", "The magnetic order is undecided, since the lowest states are too close to rank with confidence.", "The gap depends on the order: in r²SCAN and on the same k-points, another state, with opposed spins and no net moment, has a gap of 0.22 eV.", "The Rh ions lie on a symmetry axis and, by a rough count from the net moment, may have their d level partly filled, and no run started from a Jahn–Teller distortion that alternates from ion to ion. So r²SCAN could have missed a gap that needs such a distortion, or an order of the orbitals or charges."]}, "run_times": {"this_property": ["r²SCAN single point (18 atoms, 75 k-points, spin-polarised, light settings): 14 s on 4 vCPUs (AMD EPYC).", "r²SCAN single point with exchange couplings (18 atoms, 500 k-points, spin-polarised): 6.7 min on 16 vCPUs (Intel Xeon).", "UppASD, classical Heisenberg Monte Carlo temperature scan with the model's ground state and spin waves (4 spins and 2,032 couplings per cell, supercells of some thousands of spins): 8.4 min on 2 vCPUs (AMD EPYC).", "Together these used 2.1 vCPU-hours."]}}